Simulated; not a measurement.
{"formula": "FrAmS2", "space_group": "R-3m", "property": "relaxed structure and formation energy", "method": {"name": "r²SCAN+rVV10", "program": "dft", "known_error": "On compounds of Pa to Cm in our tests, with or without rVV10, it missed over 50 measured formation enthalpies by 0.07 to 0.08 eV per atom and 147 volumes by 2.2% on average."}, "notes": ["DFT took every step of the relaxation. No distortion of lower symmetry was looked for, except any that an order of spins or orbitals brings, so the crystal may be unstable against one.", "The values with spin–orbit coupling rest on a further run, with no atom moved and the spins started along c. All the others leave it out. With Pa to Cm we haven't tested the coupling's effect on the formation energy against measurement, and it can differ much between functionals and between programs.", "The hull is built from a list of measured and predicted phases of these elements, in the same method. Most of those were relaxed by a learned potential and then loosely by DFT, which in a few left the potential's cell as it was.", "The density takes Am's mass number as 243.", "The states at the Fermi level are averaged over about 0.1 eV.", "Nearly all the compounds of Am and Fr from which the hull is built are copies of like elements' compounds, so a missing competing phase is likelier than usual.", "A partly filled 5f shell has several states in r²SCAN, and a calculation can end in one that is up to 0.1 eV per atom above the lowest, with another gap and another ranking of the magnetic orders. In our tests, r²SCAN's volumes for metals with moments on americium ran from 4 to 15% too large. In our tests against measurement, r²SCAN bound trivalent americium too weakly, by about 0.8 eV for each Am atom, and tetravalent by 0.4. So it can make americium divalent where it really isn't.", "The moments on americium are the spins alone, without the orbital moment. In trivalent americium, the usual kind, the orbital moment cancels the spin, so americium may really have no moment.", "Francium and americium have no stable isotopes, so this crystal is radioactive.", "DFT can miss strong correlation in the 5f bands of americium, so the real states at the Fermi level may be quite different.", "r²SCAN+rVV10 can give a metal moments that are too large, or that the real one lacks, and can choose the wrong order."], "caution": "Some of these results are doubtful; see the notes after them.", "structure": {"cell": {"a": 4.199, "c": 24.249}, "sites": [["Fr", "3a", 0, 0, 0], ["Am", "3b", 0, 0, 0.5], ["S", "6c", 0, 0, 0.2258]], "relaxed_in": "r²SCAN+rVV10", "before_relaxation": {"source": "a guess, made by putting other elements into another crystal's structure, with its cell estimated from like compounds, by learned potentials and a fit to DFT's volumes", "space_group": "R-3m", "cell": {"a": 4.238, "c": 24.23}, "sites": [["Fr", "3a", 0, 0, 0], ["Am", "3b", 0, 0, 0.5], ["S", "6c", 0, 0, 0.227]]}}, "values": {"formation_energy_eV_per_atom": -1.834, "energy_above_hull_meV_per_atom": 0, "band_gap_eV": 0.0, "states_at_fermi_level_per_eV_per_atom": 0.58, "unenhanced_sommerfeld_coefficient_mJ_per_K2_per_mol_of_atoms": 1.37, "density_g_per_cm3": 7.13, "volume_Å3_per_atom": 30.86, "magnetic_order": "ferromagnetic", "kind_of_order_is_decided_in_this_method": false, "net_moment_μB_per_formula_unit": 6.0, "formation_energy_with_spin_orbit_eV_per_atom": -1.874, "band_gap_with_spin_orbit_eV": 0.0, "states_at_fermi_level_with_spin_orbit_per_eV_per_atom": 0.59, "dimensions_of_bonding": 3, "is_polar": false, "nearest_neighbours_Å": {"Am–S": 2.82, "Fr–S": 3.56}, "neighbours": {"Fr": "6 S at 3.56 Å", "Am": "6 S at 2.82 Å [AmS₆ octahedron, angles 84 to 96°]", "S": "3 Am at 2.82 Å and 3 Fr at 3.56 Å"}, "lowest_mixture_of_other_formulas": [{"formula": "Am3S4", "space_group": "I-43d", "share_of_atoms": 0.583, "formation_energy_eV_per_atom": -2.194, "structure_is_by_analogy": true}, {"formula": "Fr2S", "space_group": "Pnma", "share_of_atoms": 0.25, "formation_energy_eV_per_atom": -1.187, "structure_is_by_analogy": true}, {"formula": "Fr2S2", "space_group": "P6_3/mmc", "share_of_atoms": 0.167, "formation_energy_eV_per_atom": -1.078, "structure_is_by_analogy": true}], "energy_above_that_mixture_meV_per_atom": -77}, "notes_on_the_results": {"notes": ["Through its 6 S, Am shares edges with 6 Am. That count leaves out Fr.", "The formation energy is relative to bcc Fr (a calculated form, as the solid has never been made), double hcp Am (antiferromagnetic in r²SCAN+rVV10, unlike the real metal) and orthorhombic S₈.", "Another structure of this formula, one built by analogy with a form of CsPuS₂, in space group P6_3/mmc, lies 3 meV per atom below the crystal, which counts as a tie, and has nearly the same volume.", "The relaxed crystal is itself among the listed phases, one built by analogy with a form of CsCeS₂.", "The magnetic order is undecided, since the lowest states are too close to rank with confidence."]}, "run_times": {"relaxation_and_ground_state": ["r²SCAN+rVV10 single point, 10 runs (spin-polarised): from 16 s (4 atoms, 100 k-points, light settings) to 63 s (4 atoms, 81 k-points) on 4 vCPUs (Intel Xeon), summing to 6.0 min.", "r²SCAN+rVV10 single point, 6 runs (spin-polarised): from 20 s (8 atoms, 196 k-points, light settings) to 1.9 min (16 atoms, 400 k-points, light settings) on 16 vCPUs (Intel Xeon), summing to 4.8 min.", "r²SCAN+rVV10 relaxation, 2 runs (4 atoms, spin-polarised): 38 s (392 k-points, 5 steps) and 98 s (2,048 k-points, 3 steps) on 16 vCPUs (Intel Xeon).", "r²SCAN+rVV10 single point with band energies, 2 runs (4 atoms, 2,048 k-points, spin-polarised): 25 s (bands at 213 k-points) and 61 s (bands at 19 k-points) on 16 vCPUs.", "r²SCAN+rVV10 single point with density of states (4 atoms, 1,323 k-points, spin-polarised): 29 s on 16 vCPUs (Intel Xeon).", "r²SCAN+rVV10+SOC single point with density of states (4 atoms, 1,323 k-points): 3.4 min on 16 vCPUs (Intel Xeon).", "Together these used 3.7 vCPU-hours."]}}